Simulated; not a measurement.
{"material": "amorphous SiO₂/largely crystalline HfO₂ with an oxide layer of 75% Al and 25% Ga", "family": "dipole layers between amorphous silica and largely crystalline hafnia", "design": {"dopant": "Ga", "codopant": "Al", "share": 75}, "added_cations_1e14_per_cm2": {"Al": 5.44, "Ga": 1.81}, "method": "Learned potentials made this structure. NEP89 quenched the two films, and PET-MAD relaxed them, and then, with every mass set to 25 u, melted the middle of the stack at 5000 K, held it at 3200 K for 4.5 ps, cooled it to 1400 K in 9 ps and then to 100 K, and relaxed it. r²SCAN at 500 eV (PAW, Γ point, dipole correction) then relaxed it for up to 12 steps, towards 0.12 eV/Å. Atoms tagged 0 stayed where the potentials put them, and those tagged 2 moved as one body. The undoped stacks' and crystalline oxides' values were calculated beforehand in the DFT code, with the same PAW files. A threshold shift is the vacuum step of a blank, which is the same stack with a layer of HfO₂, less this stack's.", "check_against_measurements": "This method missed its check: for six elements, differences between mean shifts were 0.32 V off, where 0.25 was allowed and predicting no change gives 0.44. That supports a large change's direction, and not its size. The other quantities are unchecked. Measured with Al alone, in other stacks: +40 mV for each 10¹⁴/cm² (Suarez-Segovia et al., IEEE Electron Device Letters), and +0.12 V for 0.56 nm of its oxide (Zheng et al., IEEE Transactions on Electron Devices, 2022). No measured shift was compared for Ga.", "limits": "There is no silicon channel, gate metal or fixed charge, and the layer was put at the interface by hand. The potentials have no explicit long-range electrostatics. PET-MAD's energies favour large dipoles more than r²SCAN's do, so it probably exaggerates differences between layers. The slab's free faces can set its gap. The melt's height is fixed by an assumed volume for each oxide, which the added thickness mostly repeats.", "note": "This is one small glass. Its step scatters from glass to glass by 0.6 to 1.2 V, depending on the layer, so only the mean of many is a prediction. A state's shares are as the DFT code divides it among the atoms, and another division would give other shares.", "zero_of_the_shifts": "The blank only adds HfO₂ to HfO₂, which should shift nothing, yet its vacuum step lies 0.26 ± 0.05 V from that of the stack with no layer, for an unknown cause. So the zero of these shifts is unsure by about that much, and those from the blank were mostly more negative than the measured ones.", "threshold_shift_of_all_cells_V": {"mean": 0.193, "standard_error": 0.076, "cells": 128, "mean_from_the_stack_with_no_layer": 0.458}, "r2SCAN": {"vacuum_step_hafnia_less_silica_eV": -1.822, "slab_gap_eV": 4.17, "highest_filled_state_shares": {"O": 0.96, "Si": 0.0, "Hf": 0.03, "Al": 0.0, "Ga": 0.01}, "lowest_empty_state_shares": {"O": 0.39, "Si": 0.0, "Hf": 0.59, "Al": 0.0, "Ga": 0.01}, "threshold_shift_V": 1.055, "largest_force_left_eV_per_angstrom": 0.088, "dopants": {"Al": {"effective_coordination_number": 4.2, "oxygen_bond_angstrom": 1.796, "share_of_its_oxygens_on_Si": 0.26, "share_of_its_oxygens_on_Hf": 0.74}, "Ga": {"effective_coordination_number": 4.04, "oxygen_bond_angstrom": 1.869, "share_of_its_oxygens_on_Si": 0.56, "share_of_its_oxygens_on_Hf": 0.67}}, "Si_O_Si_bridges": 40, "oxygens_on_one_Si": 16, "O_O_bonds": 0}, "structure_from_the_learned_potentials": {"cell_angstrom": [10.5, 10.5, 29.0], "elements": "O Si Si O O Si Si O O Si O O O O O O Si Si O O O O O Si O O O O O Si O O Si Si Si O O O O O Si O Si O O Si O Si O O O O O O Si Si Si O Si O Si O O O O O Si Si Si O O O O O Hf O O O O O Hf O Hf O Hf O O O O Hf O O O O O Hf O Hf Hf O Hf O O Hf Hf O O O O Hf O O Hf O O Hf Hf O Hf Hf O Hf Hf O O O Hf O O O O Hf O Hf O O Hf Hf O O O O O O O Al Al O O Al O Ga Al Al O O O O O Al O O Ga O", "tags": "10001001011011011111001100001111101001110010110010011001110010110010011122221221212122121122222112222121121211221221121211111121211221122211111111111111111111111111", "positions_angstrom": [[4.754, 8.127, 12.315], [0.858, 0.258, 6.769], [0.683, 7.931, 6.421], [0.767, 7.976, 8.052], [8.893, 5.34, 11.806], [5.648, 7.048, 6.676], [1.409, 3.101, 6.834], [8.553, 7.864, 11.412], [6.904, 7.275, 5.624], [0.68, 3.833, 14.002], [1.667, 2.613, 13.761], [8.52, 2.298, 8.297], [8.27, 6.716, 14.504], [5.526, 0.219, 11.963], [2.857, 6.079, 8.141], [3.16, 4.37, 16.402], [1.577, 9.128, 11.979], [8.598, 7.664, 15.742], [0.023, 9.479, 12.26], [1.876, 8.896, 10.396], [10.346, 3.455, 6.576], [1.143, 9.414, 5.887], [4.059, 1.424, 16.327], [9.258, 9.297, 11.234], [4.306, 6.373, 6.02], [8.108, 4.556, 7.075], [7.948, 8.412, 7.708], [8.141, 2.042, 5.824], [8.127, 10.401, 11.489], [7.692, 2.626, 9.646], [1.975, 7.76, 12.725], [2.546, 10.371, 12.5], [4.864, 6.672, 11.737], [8.178, 8.204, 6.088], [6.639, 0.113, 10.849], [1.36, 10.481, 8.292], [1.685, 6.778, 5.893], [3.921, 3.881, 9.29], [6.396, 9.428, 9.727], [4.119, 10.092, 14.68], [8.206, 0.493, 6.377], [6.148, 6.028, 7.824], [8.646, 3.766, 12.187], [6.993, 0.261, 7.472], [2.015, 4.839, 10.315], [4.795, 1.137, 14.847], [1.627, 2.932, 8.421], [8.802, 3.104, 6.9], [9.916, 9.439, 9.762], [5.395, 8.51, 7.405], [6.852, 3.969, 9.326], [8.754, 2.855, 10.856], [4.333, 6.466, 10.226], [9.749, 0.4, 6.891], [2.838, 5.842, 6.547], [2.442, 3.294, 9.798], [7.976, 6.42, 11.055], [6.463, 6.242, 11.771], [6.639, 9.308, 8.14], [1.596, 1.596, 6.201], [2.501, 6.374, 13.386], [2.412, 4.269, 6.261], [8.087, 9.157, 15.495], [6.642, 1.494, 10.026], [9.667, 7.594, 5.898], [8.064, 9.692, 5.382], [3.349, 5.414, 9.511], [0.899, 9.18, 9.142], [7.376, 5.182, 8.392], [8.116, 6.172, 9.457], [1.282, 5.302, 13.485], [2.464, 2.23, 10.98], [4.624, 6.553, 21.806], [4.293, 8.303, 23.617], [3.145, 10.053, 23.191], [7.102, 4.803, 23.571], [9.343, 10.03, 18.154], [9.546, 8.306, 23.614], [7.145, 10.057, 21.612], [6.567, 10.429, 17.743], [0.481, 1.303, 22.085], [9.109, 3.281, 17.963], [5.738, 4.802, 22.093], [0.685, 8.243, 19.914], [3.148, 3.053, 23.189], [1.85, 4.809, 23.567], [6.517, 2.836, 17.816], [7.151, 6.547, 21.61], [10.275, 7.614, 15.973], [7.632, 10.094, 19.49], [4.621, 3.053, 21.798], [4.619, 10.056, 21.807], [9.872, 6.557, 21.801], [1.849, 1.303, 23.557], [9.546, 4.809, 23.618], [5.062, 1.474, 18.282], [3.285, 8.083, 19.654], [8.401, 6.554, 23.194], [5.736, 1.306, 22.096], [9.544, 1.299, 23.613], [8.399, 3.054, 23.199], [1.036, 3.293, 18.314], [1.896, 3.057, 21.605], [2.077, 6.415, 19.482], [4.229, 6.14, 16.494], [7.151, 3.054, 21.613], [3.228, 4.921, 19.713], [9.872, 3.057, 21.809], [1.406, 9.222, 17.647], [1.103, 6.034, 16.119], [9.865, 10.054, 21.796], [7.104, 8.303, 23.563], [9.947, 8.13, 18.198], [1.896, 10.05, 21.604], [1.9, 6.553, 21.605], [7.507, 3.279, 19.58], [10.195, 1.436, 18.066], [4.29, 1.308, 23.617], [7.099, 6.559, 19.371], [3.148, 6.552, 23.192], [5.447, 6.629, 18.105], [7.012, 5.233, 14.207], [2.033, 9.792, 19.532], [7.623, 4.224, 15.678], [0.719, 4.788, 20.103], [3.402, 2.462, 18.77], [0.486, 4.808, 22.09], [5.373, 5.95, 14.941], [1.852, 8.305, 23.561], [6.151, 4.779, 20.006], [0.844, 0.971, 19.767], [8.399, 10.053, 23.193], [7.102, 1.308, 23.572], [2.957, 9.994, 16.558], [8.493, 8.159, 19.647], [4.292, 4.799, 23.612], [0.485, 8.307, 22.086], [5.734, 8.305, 22.093], [8.574, 1.435, 19.601], [5.996, 8.49, 19.81], [3.76, 10.287, 18.436], [5.984, 1.289, 20.003], [0.197, 6.095, 18.03], [6.357, 1.065, 15.162], [2.467, 6.591, 17.491], [7.906, 2.907, 16.658], [4.694, 8.279, 18.57], [1.498, 1.187, 16.824], [2.708, 6.758, 14.973], [2.238, 3.48, 19.761], [8.563, 5.076, 19.456], [4.337, 9.743, 12.847], [7.476, 0.109, 16.159], [2.709, 1.796, 12.649], [7.21, 3.724, 12.889], [0.423, 4.218, 15.581], [9.808, 3.457, 13.253], [8.203, 7.234, 17.308], [3.818, 5.776, 12.65], [10.143, 4.558, 18.706], [8.704, 1.365, 16.437], [4.164, 8.394, 16.836], [2.441, 2.813, 17.03], [4.207, 1.909, 13.588]]}, "structure_after_r2SCAN": {"cell_angstrom": [10.5, 10.5, 29.0], "elements": "O Si Si O O Si Si O O Si O O O O O O Si Si O O O O O Si O O O O O Si O O Si Si Si O O O O O Si O Si O O Si O Si O O O O O O Si Si Si O Si O Si O O O O O Si Si Si O O O O O Hf O O O O O Hf O Hf O Hf O O O O Hf O O O O O Hf O Hf Hf O Hf O O Hf Hf O O O O Hf O O Hf O O Hf Hf O Hf Hf O Hf Hf O O O Hf O O O O Hf O Hf O O Hf Hf O O O O O O O Al Al O O Al O Ga Al Al O O O O O Al O O Ga O", "tags": "10001001011011011111001100001111101001110010110010011001110010110010011122221221212122121122222112222121121211221221121211111121211221122211111111111111111111111111", "positions_angstrom": [[4.903, 7.996, 12.307], [0.858, 0.258, 6.769], [0.683, 7.931, 6.421], [0.767, 7.976, 8.052], [8.97, 5.268, 11.826], [5.648, 7.048, 6.676], [1.409, 3.101, 6.834], [8.615, 7.796, 11.442], [6.904, 7.275, 5.624], [0.813, 3.714, 13.927], [1.808, 2.516, 13.648], [8.52, 2.298, 8.297], [8.407, 6.532, 14.498], [5.552, 0.14, 11.947], [2.857, 6.079, 8.141], [3.355, 4.163, 16.358], [1.64, 9.049, 11.963], [8.75, 7.474, 15.732], [0.091, 9.387, 12.283], [1.894, 8.843, 10.373], [10.346, 3.455, 6.576], [1.143, 9.414, 5.887], [4.249, 1.238, 16.304], [9.306, 9.239, 11.271], [4.306, 6.373, 6.02], [8.108, 4.556, 7.075], [7.948, 8.412, 7.708], [8.141, 2.042, 5.824], [8.168, 10.337, 11.539], [7.714, 2.633, 9.645], [2.09, 7.684, 12.703], [2.638, 10.279, 12.466], [4.96, 6.545, 11.71], [8.178, 8.204, 6.088], [6.7, 0.082, 10.864], [1.36, 10.481, 8.292], [1.685, 6.778, 5.893], [3.972, 3.845, 9.167], [6.446, 9.417, 9.73], [4.236, 9.934, 14.635], [8.206, 0.493, 6.377], [6.148, 6.028, 7.824], [8.763, 3.672, 12.144], [6.993, 0.261, 7.472], [2.125, 4.768, 10.324], [4.943, 0.967, 14.805], [1.627, 2.932, 8.421], [8.802, 3.104, 6.9], [9.93, 9.43, 9.792], [5.395, 8.51, 7.405], [6.852, 3.969, 9.326], [8.865, 2.842, 10.773], [4.427, 6.379, 10.196], [9.749, 0.4, 6.891], [2.838, 5.842, 6.547], [2.531, 3.239, 9.752], [8.056, 6.35, 11.064], [6.552, 6.107, 11.763], [6.639, 9.308, 8.14], [1.596, 1.596, 6.201], [2.597, 6.274, 13.345], [2.412, 4.269, 6.261], [8.23, 8.959, 15.479], [6.706, 1.487, 10.088], [9.667, 7.594, 5.898], [8.064, 9.692, 5.382], [3.411, 5.366, 9.466], [0.899, 9.18, 9.142], [7.376, 5.182, 8.392], [8.158, 6.135, 9.46], [1.366, 5.214, 13.439], [2.64, 2.147, 10.908], [4.854, 6.345, 21.762], [4.524, 8.094, 23.572], [3.375, 9.845, 23.146], [7.332, 4.595, 23.526], [9.535, 9.835, 18.106], [9.777, 8.098, 23.57], [7.375, 9.848, 21.567], [6.763, 10.239, 17.7], [0.711, 1.095, 22.04], [9.312, 3.089, 17.906], [5.968, 4.594, 22.048], [0.903, 8.038, 19.874], [3.378, 2.844, 23.144], [2.08, 4.6, 23.522], [6.724, 2.631, 17.764], [7.381, 6.339, 21.565], [10.427, 7.438, 15.945], [7.844, 9.898, 19.442], [4.851, 2.845, 21.753], [4.85, 9.847, 21.762], [10.102, 6.348, 21.757], [2.079, 1.095, 23.512], [9.776, 4.6, 23.573], [5.271, 1.275, 18.241], [3.5, 7.87, 19.598], [8.631, 6.345, 23.15], [5.966, 1.097, 22.051], [9.774, 1.091, 23.568], [8.629, 2.846, 23.155], [1.232, 3.088, 18.273], [2.126, 2.849, 21.56], [2.298, 6.204, 19.435], [4.402, 5.948, 16.453], [7.381, 2.845, 21.568], [3.434, 4.705, 19.661], [10.102, 2.849, 21.764], [1.603, 9.019, 17.61], [1.258, 5.857, 16.072], [10.096, 9.845, 21.752], [7.335, 8.094, 23.518], [10.16, 7.946, 18.17], [2.126, 9.842, 21.559], [2.13, 6.344, 21.56], [7.713, 3.083, 19.529], [10.388, 1.236, 18.012], [4.52, 1.099, 23.572], [7.311, 6.367, 19.299], [3.378, 6.344, 23.148], [5.634, 6.427, 18.053], [7.152, 5.06, 14.159], [2.251, 9.586, 19.489], [7.779, 4.043, 15.626], [0.926, 4.588, 20.053], [3.598, 2.242, 18.742], [0.717, 4.599, 22.045], [5.502, 5.74, 14.872], [2.082, 8.097, 23.517], [6.369, 4.575, 19.953], [1.054, 0.757, 19.719], [8.629, 9.844, 23.148], [7.332, 1.099, 23.527], [3.14, 9.793, 16.518], [8.707, 7.968, 19.614], [4.522, 4.591, 23.567], [0.715, 8.098, 22.042], [5.964, 8.096, 22.048], [8.792, 1.243, 19.558], [6.205, 8.289, 19.752], [3.978, 10.075, 18.4], [6.199, 1.089, 19.958], [0.366, 5.898, 17.975], [6.506, 0.851, 15.102], [2.638, 6.382, 17.436], [8.109, 2.734, 16.602], [4.9, 8.088, 18.511], [1.696, 0.984, 16.788], [2.846, 6.614, 14.933], [2.44, 3.266, 19.714], [8.774, 4.876, 19.41], [4.408, 9.594, 12.801], [7.644, -0.067, 16.107], [2.878, 1.696, 12.577], [7.329, 3.557, 12.837], [0.582, 4.045, 15.519], [9.937, 3.342, 13.187], [8.372, 7.028, 17.296], [3.897, 5.659, 12.601], [10.346, 4.359, 18.657], [8.879, 1.178, 16.386], [4.347, 8.191, 16.786], [2.645, 2.61, 16.994], [4.329, 1.792, 13.597]]}, "run_times": ["melt and quench of 2 cells with the learned potential PET-MAD, 64 runs (164 atoms): 2,020 to 6,448 s each on 4 vCPUs (AMD EPYC, Intel Xeon).", "r²SCAN relaxation, 128 runs (164 atoms): 102 to 666 s each on 16 vCPUs (AMD EPYC, Intel Xeon).", "HSE06 single point, 4 runs (164 atoms): 408 to 1,128 s each on 16 vCPUs (AMD EPYC, Intel Xeon)."]}